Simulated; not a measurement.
{"formula": "Ag2GaBSe4", "space_group": "I-4", "property": "infrared spectrum", "method": {"name": "r²SCAN, from the harmonic vibrations at Γ and the Born charges", "program": "dft", "known_error": "In our tests of r²SCAN on 200 measured infrared and Raman lines of 41 crystals, half of the frequencies were within 1.6% and nine in ten within 7%, soft ones worst, but no intensity was compared with a measurement."}, "notes": ["By symmetry, the optical modes are 3A, seen in Raman spectra alone; and 6B + 6E, seen in both Raman and infrared spectra.", "Only a few kinds of bond are examined in naming a mode's motion, so it may also stretch others.", "The lines are at their harmonic, transverse frequencies. Stability away from Γ wasn't calculated. Intensities are areas, averaged over directions and for a mole of the formula as it's written. A relative one has the largest as 100, and is null where symmetry forbids the line. Brackets give the direction of the field that is absorbed. Only the main shares of the kinetic energy are given.", "The remaining notes are on the crystal's structure and ground state.", "r²SCAN puts Cu's and Ag's filled d levels too high, so such a compound's gap is typically 0.6 to 1.1 eV too narrow, and can close."], "values": {"infrared_active_lines": 12, "strongest_line_cm-1": 536, "its_intensity_km_per_mol": 850, "total_intensity_km_per_mol": 1829, "highest_polar_longitudinal_frequency_cm-1": 550, "lines": [{"frequency_cm-1": 22, "symmetry": "E (⊥ c)", "relative_intensity": 0, "raman_active": true, "kinetic_energy": "Ag 65%, Se 31%"}, {"frequency_cm-1": 57, "symmetry": "B (∥ c)", "relative_intensity": 0, "raman_active": true, "kinetic_energy": "Ag 92%"}, {"frequency_cm-1": 67, "symmetry": "B (∥ c)", "relative_intensity": 0, "raman_active": true, "kinetic_energy": "Ag 52%, Ga 24%, Se 23%"}, {"frequency_cm-1": 97, "symmetry": "E (⊥ c)", "relative_intensity": 4, "raman_active": true, "kinetic_energy": "Ag 55%, Se 26%, Ga 18%"}, {"frequency_cm-1": 141, "symmetry": "E (⊥ c)", "relative_intensity": 14, "raman_active": true, "kinetic_energy": "Se 61%, Ag 27%"}, {"frequency_cm-1": 158, "symmetry": "B (∥ c)", "relative_intensity": 13, "raman_active": true, "kinetic_energy": "Se 62%, Ga 23%, Ag 15%"}, {"frequency_cm-1": 162, "symmetry": "A", "relative_intensity": null, "raman_active": true, "kinetic_energy": "Se 100%", "motion": "bends BSe₄ groups"}, {"frequency_cm-1": 175, "symmetry": "E (⊥ c)", "relative_intensity": 7, "raman_active": true, "kinetic_energy": "Se 67%, Ag 17%"}, {"frequency_cm-1": 180, "symmetry": "A", "relative_intensity": null, "raman_active": true, "kinetic_energy": "Se 100%", "motion": "turns BSe₄ groups"}, {"frequency_cm-1": 195, "symmetry": "B (∥ c)", "relative_intensity": 1, "raman_active": true, "kinetic_energy": "Se 91%", "motion": "bends BSe₄ groups"}, {"frequency_cm-1": 232, "symmetry": "A", "relative_intensity": null, "raman_active": true, "kinetic_energy": "Se 100%", "motion": "stretches B–Se symmetrically"}, {"frequency_cm-1": 246, "symmetry": "B (∥ c)", "relative_intensity": 13, "raman_active": true, "kinetic_energy": "Se 61%, Ga 38%", "motion": "stretches Ga–Se"}, {"frequency_cm-1": 246, "symmetry": "E (⊥ c)", "relative_intensity": 27, "raman_active": true, "kinetic_energy": "Se 57%, Ga 43%", "motion": "stretches Ga–Se"}, {"frequency_cm-1": 513, "symmetry": "B (∥ c)", "relative_intensity": 35, "raman_active": true, "kinetic_energy": "B 95%", "motion": "stretches B–Se antisymmetrically"}, {"frequency_cm-1": 536, "symmetry": "E (⊥ c)", "relative_intensity": 100, "raman_active": true, "kinetic_energy": "B 94%", "motion": "stretches B–Se antisymmetrically"}]}, "structure": {"cell": {"a": 5.883, "c": 10.154}, "sites": [["Ag", "2a", 0, 0, 0], ["Ag", "2c", 0, 0.5, 0.25], ["Ga", "2b", 0, 0, 0.5], ["B", "2d", 0, 0.5, 0.75], ["Se", "8g", 0.1935, 0.2786, 0.6366]], "relaxed_in": "r²SCAN", "starting_structure": "a calculated one from the Alexandria database"}, "ground_state": {"method": "r²SCAN", "program": "dft", "energy_above_hull_meV_per_atom": 29, "magnetic_order": "none"}, "notes_on_the_results": {"notes": ["The Born charges, as means over directions and each element's atoms, are 1.19 for Ag, 2.76 for Ga, 1.82 for B and −1.74 for Se. A line's dipole needn't follow from the mean Born charges, since their principal values run from 0.83 to 1.42 for Ag and from −2.52 to −1.15 for Se."]}, "run_times": {"this_property": ["r²SCAN DFPT Γ-point phonons, permittivity and Born charges with their ground state (8 atoms, 128 k-points, 432-point k-mesh for the density and further k-points of its own for the field's response): 77 s on 16 vCPUs (AMD EPYC)."]}}